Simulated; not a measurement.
{"formula": "K5CoO2S", "space_group": "P4/mmm", "property": "effective masses", "method": {"name": "r²SCAN+rVV10 without spin–orbit coupling or phonons, as the bare bands' conductivity masses, averaged over each edge's carriers at 300 K", "program": "The DFT code and BoltzTraP2 26.3.1", "known_error": "We have no test on magnets or on bands as narrow as its holes', whose masses depend strongly on the functional, and whose real carriers often hop as small polarons."}, "notes": ["A carrier's mass is the harmonic mean over directions.", "The distance to the next band is the least at one k-point, among the states within 0.1 eV of the edge.", "The moments are held in their order, which a real crystal may have lost at 300 K. Another order, even of nearly the same energy, can halve or double a heavy mass.", "Values are capped at 50 mₑ. A heavier mass is only rough, and the interpolation's noise can make it far too light.", "The remaining notes are on the crystal's structure and ground state.", "Without a U, the gap in r²SCAN+rVV10 of a compound with moments on an open d shell can be several times too narrow.", "r²SCAN+rVV10 can choose the wrong magnetic order, or give one to a crystal that really has none."], "caution": "Some of these results are doubtful; see the notes after them.", "structure": {"cell": {"a": 5.201, "c": 8.632}, "sites": [["K", "1a", 0, 0, 0], ["K", "4i", 0, 0.5, 0.2563], ["Co", "1b", 0, 0, 0.5], ["O", "2g", 0, 0, 0.299], ["S", "1c", 0.5, 0.5, 0]], "relaxed_in": "r²SCAN+rVV10", "starting_structure": "a calculated one, made by putting other elements into a structure from the Materials Project or the Crystallography Open Database and relaxing it with the learned potential PET-OMat"}, "values": {"electron_mass_mₑ": 0.95, "electron_masses_by_direction_mₑ": {"in the ab plane": 0.77, "along c": 1.7}, "electron_density_of_states_mass_mₑ": 1.5, "effective_density_of_conduction_states_at_300_K_per_cm3": 4.6e+19, "distance_to_the_next_conduction_band_of_its_spin_eV": 0.0, "hole_mass_mₑ": 26, "hole_masses_by_direction_mₑ": {"in the ab plane": 17, "along c": "over 50"}, "hole_density_of_states_mass_mₑ": 12, "effective_density_of_valence_states_at_300_K_per_cm3": 1.1e+21, "distance_to_the_next_valence_band_of_its_spin_eV": 0.01}, "ground_state": {"method": "r²SCAN+rVV10", "program": "dft", "energy_above_hull_meV_per_atom": 1, "magnetic_order": "antiferromagnetic"}, "notes_on_the_results": {"notes": ["Holes: 17.4 mₑ in the ab plane and 11000 along c, with a harmonic mean of 26.0. Their density-of-states mass, with all bands and valleys, is 12.2 mₑ. At the edge's own wavevector, the next band of its spin lies 0.09 eV lower. Among the states within 0.1 eV of the edge, that vertical distance falls to about 0.01 eV.", "The gap of these bands, 0.81 eV, is well under HSE06's, 2.36, but HSE06 can overstate the gaps of such compounds, so either may be the nearer.", "The magnetic cell is twice as large as the crystal's primitive cell. That folds the bands, so the next band can be the same one, brought from another wavevector."]}, "run_times": {"this_property": ["r²SCAN+rVV10 single point with band energies, 7 runs (18 atoms, 75 k-points, spin-polarised): from 8 s (bands at 11 k-points) to 55 s (bands at 320 k-points) on 16 vCPUs (AMD EPYC), summing to 2.9 min.", "BoltzTraP2, band interpolation and Boltzmann transport (18 atoms, 8 bands, 179 irreducible k-points): 6 s on 4 vCPUs (Intel Xeon).", "Together these used 47 vCPU-minutes."]}}